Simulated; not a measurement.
{"property": "migration barrier of a dopant or an impurity", "host": "ZnSe", "host_structure": "zinc-blende", "guest": "Sn", "defect": "interstitial Sn", "charge": 0, "unpaired_electrons": 0, "choice_of_charge": "A rough first look in r²SCAN tried the charges +4, +2 and 0. This one was taken as the lowest of those over part of the gap. It needn't be the stable one at a given Fermi level.", "definition": "The highest point of the lowest path that was found on which the guest can travel without end in at least one direction, counted from the defect's lowest form (a form is a relaxed local minimum), at a fixed charge and spin. As for diffusion in equilibrium, the path needn't pass through that form, though a guest that starts there has to get out of it first. The guest may take a host atom's site while that atom stays beside it (within 3.3 Å for the lowest form, unless the path has a lower one, and about 4.7 Å on the way, or 0.3 Å more in the larger cell). It leaves out the energy to form the defect, and any trapping at others.", "method": "Plane-wave PAW DFT in our DFT code, on the host's r²SCAN lattice, with the supercell fixed and all atoms free. Forms were relaxed from many starts and joined by climbing-image elastic bands, in r²SCAN at 420 eV, in 64 sites with 2×2×2 k-points. The search then went on from its low forms and hops in 128 sites with one mean-value k-point. In all it took 86 relaxations and 53 bands in r²SCAN. r²SCAN's barrier is from single points on the deciding structures, at 520 eV with 2×2×2 k-points. HSE06's adds to each of those the change from r²SCAN to HSE06 in the 64-site cell, where both relaxed the forms and the bands. HSE06 had no search of its own. The barrier has no spin polarisation. Single points at 420 eV, with the searches' k-points, then tested the lowest form and the highest saddle against r²SCAN's triplet and, if that lay under 2.5 eV above, against a start with opposite spins. Warnings about magnetism can come from those. There is no zero-point, thermal, spin–orbit or added dispersion term.", "known_errors": "Against measured barriers of interstitials, r²SCAN missed 13 in covalent semiconductors, mostly silicon, by 0.11 eV on average (at worst 0.75 too low); 5 of H, Li and He in TiO₂, SnO₂ and In₂O₃ by 0.42 eV on average (at worst 1.15 too low); and 10 loosely measured ones, most in nitrides, by 0.43 eV on average (at worst 1.15 too low). HSE06 did about as well. None was of a halogen or in HfO₂, ZrO₂ or Al₂O₃, and a measured barrier can include trapping or be along a harder direction. The search can miss a lower form or path. A second one, with other random starts and twice the effort, moved 3 of 97 barriers by over 0.1 eV. VASP, on the same structures, came within 0.02 eV of 18 r²SCAN barriers of closed-shell defects in hosts with a gap, on average, and 0.11 at worst.", "migration_barrier_eV": {"r2SCAN": 0.37, "HSE06": 0.49}, "r2SCAN_barrier_is_for_travel": "in all three dimensions", "directions": {"about": "These are r²SCAN's as relaxed, and those by extent count from form A. Directions and planes are in the conventional cell, and stand for their equivalents, which together may span more dimensions than one path does. All but the lowest had a lighter search, and so are upper bounds.", "r2SCAN_barriers_by_extent_of_travel_eV": {"in all three dimensions": 0.42}}, "path": {"about": "Structures and energies here are r²SCAN's as relaxed, before the final single points, and energies count from form A. A letter stands for all of a form's copies by symmetry, and a hop may be taken either way. Up to five of the lowest forms are listed, with those on the path. Other atoms than those named may lie well off their sites. A hop's end can differ from its form's energy, since with few k-points the copies do, and since nearly alike structures count as one form.", "forms": {"A": {"r2SCAN_energy_eV": 0.0, "is": "Sn between the sites. Nearest to the guest are 1 Zn at 2.43 Å and 3 Se at 2.81 to 2.82 Å."}, "B": {"r2SCAN_energy_eV": 0.3, "is": "Sn 0.9 Å from a site of Se, with a displaced Se atom 2.5 Å from it. Nearest to the guest are 2 Zn at 2.45 to 2.50 Å and 1 Se at 2.48 Å."}}, "hops": [{"hop": 1, "between": ["A", "A"], "largest_moves": "Sn by 2.3 Å and Zn by 1.6 Å", "r2SCAN_energies_along_it_eV": [0.0, 0.04, 0.06, 0.21, 0.33, 0.37, 0.42, 0.25, 0.13, 0.1, 0.06], "is_the_highest": true}, {"hop": 2, "between": ["A", "B"], "largest_moves": "Sn by 1.4 Å and Se by 1.1 Å", "r2SCAN_energies_along_it_eV": [0.0, 0.02, 0.1, 0.18, 0.3, 0.33, 0.29, 0.25]}, {"hop": 3, "between": ["A", "B"], "largest_moves": "Sn by 1.7 Å, Se by 1.5 Å and Zn by 1.1 Å", "r2SCAN_energies_along_it_eV": [0.02, 0.01, 0.14, 0.32, 0.29, 0.29, 0.38, 0.31, 0.26]}], "a_sequence_of_hops_that_repeats": [1, 2, 3], "at_the_highest_saddle": "Nearest to the guest are 1 Zn at 2.58 Å and 4 Se at 2.82 to 3.10 Å."}, "r2SCAN_as_relaxed_by_sites_in_the_supercell_eV": {"64": 0.37, "128": 0.42, "64, for the larger cell's form and saddle": 0.37}, "structures": {"about": "The cells are the host's r²SCAN ones. The atoms are those within 4.5 Å of the guest, in Å from it, as r²SCAN relaxed them. The saddle needn't lie beside the lowest form.", "space_group": "F-43m (216)", "conventional_cell_ang": [[5.666, 0.0, 0.0], [0.0, 5.666, 0.0], [0.0, 0.0, 5.666]], "supercell_ang": [[0.0, 11.332, 11.332], [11.332, 0.0, 11.332], [11.332, 11.332, 0.0]], "lowest_form": ["Sn 0.00 0.00 0.00", "Zn -1.33 -1.44 1.43", "Se -2.53 0.87 -0.86", "Se 0.85 -2.49 -1.01", "Se 0.84 1.01 2.50", "Zn 2.07 -0.71 -2.18", "Zn 2.06 2.19 0.73", "Zn -0.86 2.15 -2.13", "Se 3.45 0.70 -0.68", "Se 0.57 0.69 -3.54", "Se 0.57 3.55 -0.67", "Zn 2.02 -3.63 0.76", "Zn 2.02 -0.75 3.64", "Zn -0.90 -3.65 -2.16", "Zn -0.90 2.18 3.66", "Zn -3.75 -0.77 -2.13", "Zn -3.75 2.14 0.78"], "highest_saddle": ["Sn 0.00 0.00 0.00", "Zn 1.73 1.72 -0.82", "Se -1.70 1.99 -1.06", "Se 2.00 -1.68 -1.11", "Se -1.32 -1.28 2.29", "Se 1.54 1.58 2.18", "Zn 0.18 -2.77 -2.26", "Zn -2.80 0.20 -2.25", "Zn -2.64 -2.61 0.75", "Zn 0.07 3.11 -2.28", "Zn 3.11 0.09 -2.32", "Se -1.24 -1.22 -3.56", "Zn 3.11 -2.76 0.72", "Zn -2.79 3.13 0.74", "Se -1.24 -4.03 -0.72", "Se -4.06 -1.22 -0.72", "Se 1.60 1.61 -3.68", "Zn 3.03 3.07 0.92", "Zn 0.17 -2.66 3.56", "Zn -2.69 0.20 3.58"]}, "warnings_in_any_run_including_those_set_aside": {"cutoff_below_recommended": "The cutoff of 420 eV is below the recommended 500 eV.", "neb_end_point": "The last end point is at least 0.237 eV higher than another geometry on the same side of the energy maximum, so the barrier from this end point is underestimated.", "lost_moment": "An atom or the cell lost its initial magnetic moment."}, "run_times": ["a first look at one charge, with several r²SCAN relaxations side by side, in our DFT code (65 atoms): 1,758 s on 16 vCPUs (AMD EPYC).", "a stretch of the search, which is many r²SCAN relaxations and elastic bands, in our DFT code, 7 runs (65 to 129 atoms): 622 to 6,482 s each on 16 vCPUs (AMD EPYC).", "r²SCAN single point, in our DFT code, 2 runs (65 atoms): 72 to 75 s each on 16 vCPUs (AMD EPYC).", "r²SCAN single point, at the higher cutoff and on the finer mesh, in our DFT code, 4 runs (129 atoms): 175 to 299 s each on 16 vCPUs (AMD EPYC, Intel Xeon).", "relaxations in r²SCAN and then in HSE06, in our DFT code (65 atoms): 297 s on 16 vCPUs (AMD EPYC).", "elastic bands in r²SCAN and then in HSE06, with their ends' relaxations, in our DFT code, 3 runs (65 atoms): 1,169 to 1,706 s each on 16 vCPUs (AMD EPYC).", "elastic bands in r²SCAN and then in HSE06, with their ends' relaxations, in our DFT code, 2 runs (65 atoms): 1,224 to 1,361 s each on 32 vCPUs (AMD EPYC).", "HSE06 single point, in our DFT code (65 atoms): 337 s on 16 vCPUs (AMD EPYC).", "r²SCAN single points that test a closed shell against spin-polarised states, in our DFT code (129 atoms): 465 s on 16 vCPUs (AMD EPYC).", "r²SCAN and HSE06 single points that test a closed shell against spin-polarised states, in our DFT code, 2 runs (65 atoms): 1,659 to 1,783 s each on 16 vCPUs (AMD EPYC)."]}